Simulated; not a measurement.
{"formula": "MgTi2CoIr2Al2", "space_group": "P-4m2", "property": "magnetocrystalline anisotropy and orbital moments", "method": {"name": "r²SCAN with spin–orbit coupling, in the projected form, by second variation, summed by tetrahedra", "program": "dft", "known_error": "On 20 ferromagnetic metals in our tests, given their measured structures and orders, it had the measured easy direction for 16 and the anisotropy constant within a factor of two for 10, but another order can reverse its sign. r²SCAN has no unique form for spins that can tilt. On 60 random magnets with small cells, in the DFT code but with smearing, older PAW data and coarser k-meshes, the spin–orbit part in its multicollinear form, which we trust less, differed from the projected form's by a median of 21%, and had the other sign for 6. In the projected form, second variation came within 10% of self-consistent runs for 56 of the 58 of those that had both."}, "notes": ["In the calculated order, spins are opposed in all of the Co–Co pairs at 4.31 Å and in none at 6.10 Å. The real crystal's pattern can be another.", "With so heavy an element, second variation can be a third off a self-consistent result.", "The anisotropy is for 0 K, and includes the dipolar energy. We haven't tested the orbital moments against measurements.", "An element's sites are numbered as they come in the structure.", "The remaining notes are on the crystal's structure and ground state.", "r²SCAN puts the magnetic metals Cr, Fe and Co too low in energy beside many of their compounds, so one that has been made can seem unstable, most of all where that element is among its competing phases.", "r²SCAN can give a metal moments that are too large, or that the real one lacks, and can choose the wrong order."], "values": {"anisotropy_constant_MJ_per_m3": -0.41, "anisotropy_energy_meV_per_magnetic_atom": -0.29, "easy_plane_at_right_angles_to": "c", "direction_is_clear_of_the_k_point_error": true, "orbital_moments_μB": {"spins along c": {"Co": 0.035, "Ir1": 0.008}, "spins along a": {"Co": 0.035, "Ir1": 0.014}}}, "structure": {"cell": {"a": 4.31, "c": 6.158}, "sites": [["Mg", "1a", 0, 0, 0], ["Ti", "2g", 0, 0.5, 0.2609], ["Co", "1c", 0.5, 0.5, 0.5], ["Ir", "1b", 0.5, 0.5, 0], ["Ir", "1d", 0, 0, 0.5], ["Al", "2g", 0, 0.5, 0.7382]], "relaxed_in": "r²SCAN", "starting_structure": "a calculated one from the Open Quantum Materials Database"}, "ground_state": {"method": "r²SCAN", "program": "dft", "energy_above_hull_meV_per_atom": 38, "magnetic_order": "antiferromagnetic"}, "notes_on_the_results": {"notes": ["Spin–orbit coupling is added to the collinear state by second variation. In r²SCAN the spin moments within atomic spheres are Co ±1.56, Ir1 ±0.08 μB.", "The spins lie in the plane at right angles to c. Along c they cost 0.292 meV per magnetic atom more, so K = −0.41 MJ/m³, to within about 0.02 from the k-points and how they are summed.", "In meV per magnetic atom, the energy along a less that along c is made of −0.281 from spin–orbit coupling in second variation with smearing, −0.014 from removing the smearing and +0.004 from the dipolar fields between the atoms (without a sample's shape). Half the change in each element's spin–orbit energy is Mg +0.000, Ti +0.043, Co +0.037, Ir −0.408, Al −0.003. That splits what two elements cause together equally between them, and would add up to the first part if second order were exact.", "Orbital moments are means over a site's atoms, projected on orthogonalised (Löwdin) atomic orbitals, in second variation, and positive where parallel to the atom's spin.", "The dipolar part is summed over the spin density of the run without spin–orbit coupling. It leaves out each atom's field on itself, taking an atom to be all the points that lie nearest to it. With touching spheres as the atoms, it would be +0.003 meV per magnetic atom, in place of +0.004.", "In its projected form, r²SCAN sees the spin density only along the direction that is being tested, so a tilt of the spins away from that direction has no exchange field.", "The finest k-mesh has 5,832 points. The directions' energies are summed on it by tetrahedra, which have no smearing but converge more slowly with the k-mesh. The density, the spin and orbital moments and the elements' shares have a Gaussian smearing of 0.1 eV. The PAW data and the cutoff, of 627 eV, are the defaults of the DFT code."]}, "run_times": {"this_property": ["r²SCAN single point (16 atoms, 216 k-points, spin-polarised): 58 s on 8 vCPUs (Intel Xeon).", "NumPy and SciPy, dipolar sum over the spin density: 12 s on 8 vCPUs (Intel Xeon).", "r²SCAN single point with force-theorem magnetic anisotropy, continued from the converged state, 2 runs (16 atoms, 216 k-points, spin-polarised): 11 min (1,728-point k-mesh for the non-self-consistent bands) and 33 min (5,832-point k-mesh for the non-self-consistent bands) on 8 vCPUs (Intel Xeon).", "Together these used 6.1 vCPU-hours."]}}